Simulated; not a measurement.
{"step": "Co(CO)3(NO)* → Co(CO)2(NO)* + CO*", "covered_by": "N(CH3)2*, 3 in the cell, or 2.6 a nm²", "face": "CoSi(100)", "about": "Part of a network of reactions for the thermal atomic layer deposition of CoSi on itself. The slab was cut from the crystal at rev-vdW-DF2's lattice (a = 4.419 Å), and is 7.5 Å thick, with its lowest 50% of atoms held and Co and Si outermost. In rev-vdW-DF2 it had the lowest surface energy, by only 1 to 3%, of 29 endings of 6 low-index faces that aren't polar, each in its smallest cell, at chemical potentials midway between those of the film's equilibria with its two neighbouring solids. In rev-vdW-DF2's tests of this slab with Cl, CO and an adatom, a finer k-mesh than the energies' moved an energy of adsorption by up to 0.008 eV (0.5%), a wider cell (where the site was the same) by 0.005 eV (0.3%), and more held layers by 0.01 eV (0.7%), where the percentages are of those energies' mean size. The clean slab has no moment in rev-vdW-DF2, but r²SCAN+rVV10 has a magnetic state that is 20 meV an atom lower, which isn't used.", "method": "Plane-wave PAW DFT in our DFT code. rev-vdW-DF2 made the structures and vibrations, from starts that learned potentials proposed, and r²SCAN+rVV10, optB88-vdW and RPBE are single points on those structures. optB88-vdW is close kin to rev-vdW-DF2, so their agreement shows little. RPBE has no dispersion, so it binds large fragments too weakly, to the slab and to each other. A star marks what is adsorbed. Energies are electronic, with no zero-point energy unless they say so. PET-MAD ran with D3 dispersion. The slab is Co48Si48, with its lowest 48 atoms held, in a cell of 1.17 nm² by 25 Å, with a dipole correction. Its k-mesh is 2×2 shifted for structures and 3×3 for energies, which are extrapolated from a Gaussian smearing of 0.2 eV. Each energy had a search for lower electronic states. rev-vdW-DF2's also tested for a magnet, and the other methods have spin only where it found one. In a bond or a structure the slab's atoms are marked (s) and the layer's (l), and z is from the slab's highest atom under the layer alone. Atoms count as bonded within 1.22 times the sum of their covalent radii plus 0.1 Å, and hollows of different stacking aren't told apart. Wavenumbers are with the slab held still, so by the reduced mass the stretch of a bond to one of its atoms is too low, by up to about half where that atom is much the lighter. The layer is held still too, so the stretch of a heavy atom's bond to one of its light atoms can be several times too low. The layer's copies are spectators, and whatever the equation names is added to them. Every structure has that same count, which stay whole on the slab but are arranged anew, and its energy is taken against the layer alone, as its own search arranged it, which needn't be the lowest way. What is added can squeeze the spectators into the rest of a small cell, which can cost more than on a wide face at this coverage. Only a metal atom that is added, bare or in a complex, may bond to spectators, and not if one of its ligands is their like. Any other bond to one counts as another species, and so as another step. Whether such a layer would form, or last at a process's temperature, isn't tested here. Each reactant and product is at its lowest found, in a cell of its own with the whole layer. But Co(CO)3(NO)* was sought by landing the free molecule, so a lower form may lie behind a barrier. A path may pass through such a form, and the values still count from the given one.", "the_layer_alone_in_rev-vdW-DF2": {"copies_by_their_bonds": {"N to 1 Co and 1 Si": 3}}, "search": "The learned potential PET-MAD began 18 scans and 40 guesses with the bonds half made, tried tops in 64 further arrangements of the spectators, and refined the lowest. DFT tried 1 of its lowest paths, and a lower one may exist. Moves between sites, of the spectators too, are taken to be faster than the step.", "known_errors": ["Against 15 barriers of small molecules on Ru, Rh, Ir and NiAl, derived from measurements (three are those of functionals that match molecular beams, one of them RPBE), the mean absolute error was 0.41 eV (46% of the mean size) in rev-vdW-DF2, 0.50 (55%) in r²SCAN+rVV10, 0.35 (39%) in optB88-vdW and 0.16 (18%) in RPBE. On average rev-vdW-DF2 put the 7 from the gas 0.56 eV (77%) too low, the 5 splittings on the surface 0.29 eV (31%) too low and the 3 recombinations 0.28 eV (22%) too high. In rev-vdW-DF2, 29 differences between them of over 0.2 eV (0.87 on average) were 58% off, and 86% had the right sign. So rev-vdW-DF2 missed our pass mark (0.2 eV and 25%, with differences under 50% off and 85% right in sign). RPBE met it. Trends between faces are barely tested. No measured case had a halogen, a precursor or a large ligand, or was on Mo or a silicide.", "In all 26 whole reactions that were checked against tabulated enthalpies (of metal halides, carbonyls and RuO₄), all four methods put the way from the gaseous precursor to the film too far uphill, by a mean 1.6 to 1.9 eV a molecule (47% to 57% of the mean size). Their spread doesn't show this error, and how it's shared among the steps is unknown.", "That check is of clean faces. Among spectators only two values were checked, water's binding among O on Ru and CO's barrier to burning among O on Rh (with 0.44 of a layer, against the measured 0.5), and the mean absolute error was 0.18 eV (20% of the mean size) in rev-vdW-DF2, 0.33 (37%) in r²SCAN+rVV10, 0.18 (21%) in optB88-vdW and 0.27 (30%) in RPBE. These are too few for a pass.", "A lower arrangement may exist. A fragment that is no step's reactant has seldom had such a start.", "Of 161 random states and tops on covered faces, a search twice as long from another seed found one lower by over 0.1 eV for 29 (18%), by 1.12 eV at most, and only a higher one for 25. It found one for 1 of the 2 that had none.", "In 14 random cases with no spin in the narrower cells, VASP's r²SCAN+rVV10 gave the saddles' heights over their two ends within 0.008 eV of this program's on average (1.0% of their mean size), and 0.04 eV at worst."], "outcome": "The top is a saddle that was converged on DFT's forces, with a negative curvature along its mode. DFT relaxations from its two sides gave the structures before and after it. Those could stop at 0.05 eV/Å, so either may be a shelf and no true minimum. The Co–C distance is already 2.53 Å in the minimum before this saddle, which is past what counts as a bond. ", "entrance": "PET-MAD pressed the molecule through the layer onto the slab and lifted it off in several ways, and DFT relaxed only the highest point of the lowest one or two, with the height of its centre held and springs that keep its bonds from stretching far, which can raise it. A point whose layer then moved by over 0.8 Å is passed over, so the easiest way in may be lower. It lay 5.5 Å from the slab, and at -0.21 eV against the free molecule in rev-vdW-DF2. So no clear barrier over the gas was seen, but the potential may hide one further in. The layer moved by up to 0.3 Å in that relaxation, so a point further in may lie higher.", "in_rev-vdW-DF2": {"apart": {"Co(CO)3(NO)*": "Co to 1 Co and 1 Si; C to 1 Co; N to 2 Co; O to 1 Si"}, "along_the_path": {"before": {"eV_against_the_top_on_the_structures_mesh": -0.23, "parting_Co1–C4_Å": 2.53, "bonded": "Co to 2 Co and 2 Si; C to 1 Co; C to 1 Co and 1 Si; O to 1 Co (×2); N to 1 Co and 1 Si"}, "top": {"eV_against_the_top_on_the_structures_mesh": 0.0, "parting_Co1–C4_Å": 2.41, "bonded": "Co to 2 Co and 2 Si; C to 1 Co (×2); N to 1 Co and 1 Si; O to 1 Co"}, "after": {"eV_against_the_top_on_the_structures_mesh": -0.88, "parting_Co1–C4_Å": 2.84, "bonded": "Co to 3 Co and 2 Si; C to 1 Co (×2); N to 1 Co and 1 Si; O to 1 Co and 1 Si"}}, "at_the_top": {"bonds_to_the_slab_Å": {"Co1–Si(s)": [2.4, 2.66], "Co1–Co(s)": [2.52, 2.68], "C4–Co(s)": [1.76], "C6–Co(s)": [2.01], "N8–Si(s)": [1.81], "N8–Co(s)": [2.03], "O9–Co(s)": [1.93]}, "own_bonds_Å": {"Co1–C2": 1.74, "C2–O3": 1.15, "C4–O5": 1.17, "Co1–C6": 1.87, "C6–O7": 1.19, "Co1–N8": 2.14, "N8–O9": 1.33}, "bader_charge_e": -1.79, "bader_charges_e": {"Co1": 0.44, "C2": 0.96, "O3": -1.11, "C4": 0.78, "O5": -1.13, "C6": 0.67, "O7": -1.09, "N8": -0.77, "O9": -0.55}, "work_function_eV": {"the_layer_alone": 3.65, "with_it": 4.56}, "wavenumbers_cm-1": "102i 60 79 87 93 121 129 142 157 169 286 330 345 359 375 399 416 437 464 472 505 554 599 1003 1697 1875 2001", "to_the_nearest_spectators_Å": ["O9–H(l) 2.12", "O7–H(l) 2.69", "C4–C(l) 3.20"], "structure_Å": "Co1 0.00 0.00 1.26; C2 0.54 -0.28 2.89; O3 0.89 -0.44 3.98; C4 -2.35 -0.35 1.66; O5 -2.69 -0.54 2.77; C6 0.16 1.83 1.60; O7 0.24 2.61 2.51; N8 -0.18 -2.12 1.03; O9 0.44 -3.09 1.71; Co(s) 0.24 -0.86 -1.10; Si(s) -0.81 1.33 -0.89; Si(s) 1.91 0.62 -0.06; Co(s) -2.31 -0.22 -0.09; Co(s) 0.78 2.75 -0.08; Si(s) -1.51 -2.37 -0.17; Co(s) 0.89 -3.38 -0.15; H(l) 2.48 -2.51 1.64; H(l) 2.57 3.64 1.68; C(l) -3.85 2.42 2.24"}}, "notes": ["The clean face's top is no saddle.", "Past the top further bonds part, to give Co(CO)2* + CO* + NO*, so the path doesn't end at the equation's products.", "Where a top lies below the reactants or the products, the barrier is only the rise to the higher of those."], "doubts": ["Some of these results are doubtful; see the notes after them."], "notes_on_the_results": {"doubts": ["Co(CO)3(NO)* has a pose 0.37 eV lower in rev-vdW-DF2 that counts as broken, though its Co–C distance is only 2.53 Å, so its energy depends on where a bond is taken to end.", "In rev-vdW-DF2 2 of 4 starts of Co(CO)3(NO)* didn't stay as they were. The lowest of those became Co(CO)3* + NO*, 0.44 eV below the given state, which may be short-lived.", "On PET-MAD 6 of 56 starts of Co(CO)3(NO)* broke up, so it may split where it reaches the slab, as most of those starts put it in a ready hole in the layer. Its state is only the lowest that stayed whole."]}, "run_times": ["a search for a fragment's layers with the learned potential PET-MAD (168 atoms): 3,840 s on 16 vCPUs (AMD EPYC).", "anneals by molecular dynamics, and relaxations with a learned potential, and not DFT (123 atoms): 62 s on one shared H100.", "relaxations with a learned potential, and not DFT (123 atoms): 1 s on one shared H100.", "rev-vdW-DF2 relaxation of a slab in our DFT code, 5 runs (123 atoms): 98 to 305 s each on 16 vCPUs (AMD EPYC, Intel Xeon).", "rev-vdW-DF2 single point on a slab in our DFT code, with a search for lower electronic states, 3 runs (123 to 132 atoms): 58 to 1,029 s each on 16 vCPUs (AMD EPYC, Intel Xeon).", "a search for a fragment's poses with the learned potential PET-MAD (105 atoms): 2,188 s on 16 vCPUs (AMD EPYC).", "a search for a step's saddles with the learned potential PET-MAD, 2 runs (105 to 132 atoms): 1,780 to 5,387 s each on 16 vCPUs (AMD EPYC, Intel Xeon).", "a search for a fragment's poses among spectators with the learned potential PET-MAD (132 atoms): 1,509 s on 16 vCPUs (Intel Xeon).", "rev-vdW-DF2 search for a saddle and its ends in our DFT code, with the learned potential PET-MAD choosing the steps, 2 runs (132 atoms): 277 to 2,350 s each on 16 vCPUs (Intel Xeon).", "r²SCAN+rVV10 single point on a slab in our DFT code, with a search for lower electronic states, 2 runs (123 to 132 atoms): 228 to 232 s each on 16 vCPUs (AMD EPYC, Intel Xeon).", "optB88-vdW single point on a slab in our DFT code, with a search for lower electronic states, 2 runs (123 to 132 atoms): 140 to 212 s each on 16 vCPUs (Intel Xeon).", "RPBE single point on a slab in our DFT code, with a search for lower electronic states, 2 runs (123 to 132 atoms): 56 to 106 s each on 16 vCPUs (AMD EPYC, Intel Xeon).", "rev-vdW-DF2 force constants of an adsorbate by finite differences in our DFT code, 2 runs (132 atoms): 447 to 563 s each on 16 vCPUs (AMD EPYC)."]}